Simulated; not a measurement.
{"formula": "Hf6FePt2", "space_group": "Amm2", "property": "relaxed structure and formation energy", "method": {"name": "r²SCAN", "program": "dft", "known_error": "On alloys and other crystals with few anions or none in our tests, it missed measured formation enthalpies by 0.05 eV per atom and volumes by 1.5% on average. Its competing phases and elements may have used any of our builds. Put on one zero, their energies agreed within 0.13 meV per atom in nine of ten, but about one magnetic run in fifty ended in another state."}, "notes": ["A learned potential took the relaxation's first steps, and DFT finished it. No distortion of lower symmetry was looked for, except any that an order of spins or orbitals brings, so the crystal may be unstable against one.", "The values with spin–orbit coupling rest on a further run, with no atom moved. All the others leave it out.", "The hull is built from a list of measured and predicted phases of these elements, in the same method. Most of those were relaxed by a learned potential and then loosely by DFT, which in a few left the potential's cell as it was.", "In our tests the cohesive energies of 22 transition metals missed by 0.4 eV per atom on average, and a compound carries its elements' errors in proportion.", "The states at the Fermi level are averaged over about 0.1 eV.", "A label such as Hf1 counts that element's sites, in the structure's order.", "The formation energy is relative to hcp Hf, ferromagnetic bcc Fe and fcc Pt.", "Our list of phases has no other structure of this formula, so none was compared.", "r²SCAN puts the magnetic metals Cr, Fe and Co too low in energy beside many of their compounds, so one that has been made can seem unstable, most of all where that element is among its competing phases. In our tests, the formation energies of CoSb, Co₂P, Zr₂Co, HfCo₂, FeGe, FeSi and Cr₃Si lay about 0.1 to 0.2 eV per atom above measured ones, but those of Pt's alloys with Cr or Fe (CrPt₃, FePt, FePt₃ and Fe₃Pt) lay about as far below."], "structure": {"cell": {"a": 3.358, "b": 13.708, "c": 7.444}, "sites": [["Hf", "2a", 0, 0, 0], ["Hf", "2b", 0.5, 0, 0.3615], ["Hf", "4d", 0, 0.1931, 0.3586], ["Hf", "4e", 0.5, 0.1284, 0.6994], ["Fe", "2a", 0, 0, 0.6268], ["Pt", "4e", 0.5, 0.1619, 0.0645]], "relaxed_in": "r²SCAN", "before_relaxation": {"source": "a calculated one from the Alexandria database", "space_group": "Amm2", "cell": {"a": 3.371, "b": 13.745, "c": 7.471}, "sites": [["Hf", "2a", 0, 0, 0], ["Hf", "2b", 0.5, 0, 0.3615], ["Hf", "4d", 0, 0.1932, 0.3614], ["Hf", "4e", 0.5, 0.1289, 0.7008], ["Fe", "2a", 0, 0, 0.6269], ["Pt", "4e", 0.5, 0.1616, 0.0669]]}}, "values": {"formation_energy_eV_per_atom": -0.51, "energy_above_hull_meV_per_atom": 97, "cohesive_energy_eV_per_atom": 6.53, "band_gap_eV": 0.0, "states_at_fermi_level_per_eV_per_atom": 0.86, "unenhanced_sommerfeld_coefficient_mJ_per_K2_per_mol_of_atoms": 2.03, "density_g_per_cm3": 14.7, "volume_Å3_per_atom": 19.04, "magnetic_order": "none", "formation_energy_with_spin_orbit_eV_per_atom": -0.517, "band_gap_with_spin_orbit_eV": 0.0, "states_at_fermi_level_with_spin_orbit_per_eV_per_atom": 0.87, "dimensions_of_bonding": 3, "is_polar": true, "nearest_neighbours_Å": {"Hf–Fe": 2.49, "Hf–Pt": 2.76}, "neighbours": {"Hf1": "1 Fe at 2.78 Å, 4 Pt at 2.82 Å and 8 Hf (2 at 3.17, 4 at 3.30 and 2 at 3.36 Å)", "Hf2": "2 Fe at 2.59 Å (81° apart), 10 Hf at 3.07 to 3.36 Å and 2 Pt at 3.13 Å", "Hf3": "4 Pt (2 at 2.79 and 2 at 3.02 Å), 8 Hf at 3.13 to 3.36 Å and 1 Fe at 3.32 Å", "Hf4": "2 Fe at 2.49 Å (85° apart), 2 Pt at 2.76 and 3.05 Å and 9 Hf at 3.07 to 3.36 Å", "Fe": "9 Hf (7 at 2.49 to 2.78 and 2 at 3.32 Å)", "Pt": "9 Hf at 2.76 to 3.13 Å and 2 Pt at 3.36 Å"}, "shortest_distances_of_other_pairs_Å": {"Fe–Fe": 3.36}, "lowest_mixture_of_other_formulas": [{"formula": "Hf2Pt", "space_group": "Fd-3m", "share_of_atoms": 0.667, "formation_energy_eV_per_atom": -0.846, "structure_is_by_analogy": true}, {"formula": "HfFe2", "space_group": "Fd-3m", "share_of_atoms": 0.167, "formation_energy_eV_per_atom": -0.256, "structure_is_from": "the Materials Project"}, {"formula": "Hf", "share_of_atoms": 0.167}], "energy_above_that_mixture_meV_per_atom": 97}, "notes_on_the_results": {"notes": ["No lower state came from starting with parallel or opposed spins."]}, "run_times": {"relaxation_and_ground_state": ["The learned potential PET-OMat, first guess at the structure, which DFT may not use (9 atoms): 9 s on 4 vCPUs (Intel Xeon).", "r²SCAN single point, 11 runs (9 atoms): from 15 s (256 k-points, light settings) to 93 s (256 k-points, spin-polarised, light settings) on 4 vCPUs (AMD EPYC), summing to 8.2 min.", "r²SCAN single point, 11 runs (spin-polarised, light settings): from 19 s (9 atoms, 324 k-points) to 5.3 min (36 atoms, 80 k-points) on 16 vCPUs, summing to 17 min.", "r²SCAN relaxation, 5 runs: from 17 s (9 atoms, 210 k-points, 6 steps) to 2.4 min (18 atoms, 96 k-points, spin-polarised, 9 steps) on 16 vCPUs (AMD EPYC), summing to 7.4 min.", "r²SCAN single point with band energies (9 atoms, 256 k-points, bands at 215 k-points): 24 s on 16 vCPUs (AMD EPYC).", "r²SCAN single point with density of states (9 atoms, 144 k-points, 1,152-point k-mesh for the density of states): 19 s on 16 vCPUs (AMD EPYC).", "r²SCAN+SOC single point with density of states (9 atoms, 144 k-points, 1,152-point k-mesh for the density of states): 89 s on 16 vCPUs (AMD EPYC).", "Together these used 7.7 vCPU-hours."]}}